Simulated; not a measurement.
{"formula": "Cd3ZnTe4", "space_group": "P-43m", "property": "point defect", "of": {"defect": "Al on Zn's site"}, "method": {"name": "r²SCAN+rVV10 supercell at one k-point, searched from several starting structures in PBEsol, corrected for its size, and set against HSE06's band edges, with the energies of the states that are stable or nearly so from a larger supercell of 96 atoms", "program": "VASP 6.6.1, with our DFT code for the band edges and the permittivity, and pydefect 0.10.1 for the correction", "known_error": "Twenty donors' levels were 0.15 eV from measured ones on average, but the seven deeper than 0.1 eV were 0.4 off and the worst 1.4; formation energies were 0.5 eV off for Schottky and Frenkel pairs, nearly all in halides, and a like calculation of neutral oxygen vacancies was 0.8 eV off; those tests had no larger supercell."}, "notes": ["Charges from +1 to −1 were calculated, in a supercell of 48 atoms whose images lie 11.1 Å apart. There, at one mean-value k-point, away from Γ, VASP relaxed eleven defect structures with PBEsol, and then, with r²SCAN+rVV10, the best at each charge that the defect held. A relaxation stops, often at its first step in the second functional, once it is predicted to gain under 4 meV more in the first or 8 meV in the second, and that gain is counted. One that runs out of steps may have up to 50 meV left. The size correction (after Kumagai and Oba) uses a static permittivity of 10.5.", "Only the nearest neighbours are listed, so longer bonds may be left out.", "The remaining notes are on the crystal's structure and ground state.", "The gap in r²SCAN+rVV10 is typically 20 to 30% too narrow, by our tests.", "With spin–orbit coupling a gap in r²SCAN+rVV10 is usually too narrow, so it needn't be nearer the real one than the gap without."], "caution": "Some of these results are doubtful; see the notes after them.", "values": {"host_band_gap_eV": 1.71, "stable_charges": [1, 0], "transition_levels": [{"charges": "+1/0", "above_valence_band_eV": 1.7, "below_conduction_band_eV": 0.01, "kind": "shallow donor"}], "formation_energy_with_fermi_level_at_valence_band_top_eV": {"+1": -0.96, "0": 0.74}, "formation_energy_with_fermi_level_in_mid_gap_eV": -0.1, "growth_for_these_energies": {"favours_the_defect": "most", "chemical_potentials_from_elements_at_0_K_eV": {"Al": 0.0, "Zn": -0.12}, "in_equilibrium_with": ["the phases into which the crystal would decompose, in its place", "elemental Al", "solid CdTe from the Materials Project", "solid ZnTe from the Materials Project", "solid CdAl₂Te₄ from the Materials Project"]}}, "structure": {"cell": {"a": 6.406}, "sites": [["Cd", "3c", 0, 0.5, 0.5], ["Zn", "1a", 0, 0, 0], ["Te", "4e", 0.2393, 0.2393, 0.2393]], "relaxed_in": "r²SCAN+rVV10", "starting_structure": "an ordered model of a disordered alloy, made by putting other elements into a structure from the Materials Project or the Crystallography Open Database and relaxing it with the learned potential PET-OMat"}, "ground_state": {"method": "r²SCAN+rVV10", "program": "our DFT code", "energy_above_hull_meV_per_atom": 8, "magnetic_order": "none"}, "notes_on_the_results": {"notes": ["Aligned by the mean electrostatic potential, HSE06's valence-band top lies 0.23 eV below r²SCAN+rVV10's, and its conduction-band bottom 0.20 eV above r²SCAN+rVV10's, whose gap is 1.28 eV with the supercell's settings. These values leave out spin–orbit coupling, which narrows the ground state's gap by 0.26 eV. Unless it is said below, a deep level stays put while those edges move, so its depth changes by that edge's shift.", "With r²SCAN+rVV10, VASP also relaxed the states that are stable or nearly so in a larger supercell, of 96 atoms whose images lie 15.7 Å apart, and corrected them likewise. That changed their energies by −0.01 eV at +1. The results include those changes, while the structures and any other state's energy are the first cell's. Counting from the valence-band top, the first cell alone gave (+1/0) shallow, about 0.014 eV from the conduction-band bottom by a hydrogen-like model.", "The level (+1/0) is shallow: no deeper state of its electron was found by a search that began in PBEsol, and a hydrogen-like model with a calculated band mass of 0.11 free-electron masses binds it by roughly 0.014 eV.", "At a charge of +1, it has 4 Te at 2.66 Å, where Zn had 4 Te at 2.66 Å.", "These energies put the crystal 8 meV per atom above its competing phases of other formulas, which is within the functional's error, so it is taken as level with them, which narrows the chemical potentials' range or fixes them.", "With the Fermi level at the valence-band top, the formation energy is 3.39 eV at a charge of −1. By these runs that charge is never stable, and in a larger cell the defect may not keep it.", "With the Fermi level less than 0.96 eV above the valence-band top its energy is below zero, so it would form until it had pushed the Fermi level back."]}, "run_times": {"this_property": ["Our DFT code, r²SCAN single point, 2 runs (8 atoms): 6 s (32 k-points) and 8 s (128 k-points) on 4 vCPUs (AMD EPYC).", "Our DFT code, r²SCAN single point with band energies, 3 runs (8 atoms): from 8 s (32 k-points, bands at 19 k-points) to 10 s (5×5×5 k-mesh, bands at 4 k-points) on 4 vCPUs (AMD EPYC), summing to 26 s.", "Our DFT code, HSE06 single point with band energies (8 atoms, 54 k-points, bands at 1 k-point): 37 s on 16 vCPUs (AMD EPYC).", "Our DFT code, r²SCAN DFPT Γ-point phonons, permittivity and Born charges with their ground state (8 atoms, 5×5×5 k-mesh, 7×7×7 k-mesh for the density and further k-points of its own for the field's response): 77 s on 16 vCPUs (AMD EPYC).", "pydefect, finite-size charge corrections, 12 runs: 2 to 3 s each on 4 vCPUs, summing to 27 s.", "Its runs, timed or not, include those on the perfect crystal, and any on an element, but not those behind its hull of competing phases."]}}